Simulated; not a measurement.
{"step": "SiF2I* → SiF2* + I*", "face": "C54-TiSi₂(111)", "about": "Part of a network of reactions for the thermal atomic layer deposition of TiSi2 on itself. The slab was cut from the crystal at rev-vdW-DF2's lattice (a = 4.805, b = 8.267, c = 8.541 Å), and is 6.9 Å thick, with its lowest 42% of atoms held and Si outermost. In rev-vdW-DF2 it had the lowest surface energy of 26 endings of 9 low-index faces that aren't polar, each in its smallest cell, at chemical potentials midway between those of the film's equilibria with its two neighbouring solids. In rev-vdW-DF2's tests of this slab with Cl, CO and an adatom, a finer k-mesh than the energies' moved an energy of adsorption by up to 0.01 eV (1.1%), a wider cell (where the site was the same) by 0.006 eV (0.5%), and more held layers by 0.04 eV (3.5%), where the percentages are of those energies' mean size. The film is taken to be this form of the crystal, though it may grow in another, or be amorphous.", "method": "Plane-wave PAW DFT in our DFT code. rev-vdW-DF2 made the structures and vibrations, from starts that learned potentials proposed, and r²SCAN+rVV10, optB88-vdW and RPBE are single points on those structures. optB88-vdW is close kin to rev-vdW-DF2, so their agreement shows little, and RPBE has no dispersion, so it binds large fragments too weakly. A star marks what is adsorbed. Each fragment is alone in its cell on a clean face, where a film that grows is crowded and rough. Energies are electronic, with no zero-point energy unless they say so. The slab is Ti24Si48, with its lowest 30 atoms held, in a cell of 1.36 nm² by 22.5 Å, with a dipole correction. Its k-mesh is 2×2 shifted for structures and 3×3 for energies, which are extrapolated from a Gaussian smearing of 0.2 eV. Each energy had a search for lower electronic states. rev-vdW-DF2's also tested for a magnet, and the other methods have spin only where it found one. Wavenumbers are with the slab held still, so by the reduced mass the stretch of a bond to one of its atoms is too low, by up to about half where that atom is much the lighter. Reactants and products are each at their lowest found, and apart, from runs that aren't among those timed here. Atoms count as bonded within 1.22 times the sum of their covalent radii plus 0.1 Å, and hollows of different stacking aren't told apart.", "search": "The learned potential PET-MAD began 18 scans and 40 guesses with the bonds half made, and refined the lowest, which it also tried at 24 other places. Another learned potential climbed from 32 copies of the lowest tops. DFT tried 4 of the lowest paths, and a lower one may exist. Moves between sites and conformers are taken to be faster than the step. One calculator jumped between all these structures, which is the likely cause of any warning on its trajectory's energy.", "known_errors": ["Against 15 barriers of small molecules on Ru, Rh, Ir and NiAl, derived from measurements (three are those of functionals that match molecular beams, one of them RPBE), the mean absolute error was 0.41 eV (46% of the mean size) in rev-vdW-DF2, 0.50 (55%) in r²SCAN+rVV10, 0.35 (39%) in optB88-vdW and 0.16 (18%) in RPBE. On average rev-vdW-DF2 put the 7 from the gas 0.56 eV (77%) too low, the 5 splittings on the surface 0.29 eV (31%) too low and the 3 recombinations 0.28 eV (22%) too high. In rev-vdW-DF2, 29 differences between them of over 0.2 eV (0.87 on average) were 58% off, and 86% had the right sign. So rev-vdW-DF2 missed our pass mark (0.2 eV and 25%, with differences under 50% off and 85% right in sign). RPBE met it. Trends between faces are barely tested. No measured case had a halogen, a precursor or a large ligand, or was on Mo or a silicide.", "A random 162 steps were searched again on PET-MAD alone, about three times as hard and from another seed. In rev-vdW-DF2 its top was over 0.1 eV lower (about 14% of a typical barrier) in 24, and that much higher in 11. Only 10 of the lower ones were converged saddles that lead to the products, and those were at most 0.5 eV lower.", "As a test of the program alone, VASP made r²SCAN+rVV10 single points on the same structures for 1099 steps of smaller fragments without spin. Its barriers differed from our DFT code's by a mean 0.004 eV (0.6% of their mean size), and by at most 0.03."], "outcome": "The top is a saddle that was converged on DFT's forces, with a negative curvature along its mode. DFT relaxations from its two sides gave the structures before and after it. Those could stop at 0.05 eV/Å, so either may be a shelf and no true minimum.", "top_above_the_reactants_eV": {"rev-vdW-DF2": 0.1, "r²SCAN+rVV10": 0.1, "optB88-vdW": 0.11, "RPBE": 0.07, "range": "0.04 eV, of values near zero (0.01 eV without RPBE)"}, "reaction_energy_eV": {"rev-vdW-DF2": -0.09, "r²SCAN+rVV10": -0.09, "optB88-vdW": -0.05, "RPBE": -0.03, "range": "0.06 eV, of values near zero (0.04 eV without RPBE)", "signs": "too near zero to tell"}, "rates": {"about": "By transition-state theory, at kT/h over the highest in free energy of the top and the two sides, with no tunnelling, diffusion or count of equivalent paths. Where two fragments meet, a constant is per site, and is to be multiplied by both coverages. The adsorbate's atoms vibrate harmonically on a rigid slab, with imaginary modes and those under 50 cm⁻¹ raised to that, which understates the entropy of what is loosely bound.", "°C": [200, 300, 400], "forward": {"rev-vdW-DF2_zero_point_change_to_the_top_eV": -0.01, "rev-vdW-DF2_prefactor_over_the_top_at_300_°C_per_s": "2.5e+12", "log10_rate_constant_per_s": {"rev-vdW-DF2": [11.4, 11.5, 11.7], "r²SCAN+rVV10": [11.4, 11.6, 11.7], "optB88-vdW": [11.3, 11.5, 11.6], "RPBE": [11.6, 11.8, 11.9], "range": [0.3, 0.3, 0.3], "range_without_RPBE": [0.1, 0.1, 0.1]}}, "backward": {"rev-vdW-DF2_zero_point_change_to_the_top_eV": 0.0, "rev-vdW-DF2_prefactor_over_the_top_at_300_°C_per_s": "9.5e+11", "log10_rate_constant_per_s": {"rev-vdW-DF2": [9.9, 10.3, 10.5], "r²SCAN+rVV10": [10.0, 10.4, 10.6], "optB88-vdW": [10.3, 10.6, 10.8], "RPBE": [10.9, 11.1, 11.2], "range": [1.0, 0.8, 0.7], "range_without_RPBE": [0.4, 0.3, 0.3]}}}, "in_rev-vdW-DF2": {"apart": {"SiF2I*": "Si to 1 Si and 1 Ti; I to 1 Si", "SiF2*": "Si to 2 Si and 1 Ti", "I*": "I to 1 Si and 1 Ti"}, "along_the_path": {"before": {"eV_against_the_top_on_the_structures_mesh": -0.1, "parting_Si2–I4_Å": 2.67, "bonded": "Si to 1 Si and 1 Ti; I to 1 Si"}, "top": {"eV_against_the_top_on_the_structures_mesh": 0.0, "parting_Si2–I4_Å": 3.35, "bonded": "Si to 1 Si and 1 Ti; I to 1 Si"}, "after": {"eV_against_the_top_on_the_structures_mesh": -0.12, "parting_Si2–I4_Å": 4.56, "bonded": "Si to 2 Si and 1 Ti; I to 1 Si and 1 Ti"}}, "at_the_top": {"bonds_to_the_slab_Å": {"Si2–Ti(s)": [2.45], "Si2–Si(s)": [2.68], "I4–Si(s)": [2.6]}, "own_bonds_Å": {"F1–Si2": 1.61, "Si2–F3": 1.61}, "bader_charge_e": -0.54, "bader_charges_e": {"F1": -0.86, "Si2": 1.57, "F3": -0.86, "I4": -0.4}, "work_function_eV": {"clean": 4.68, "with_it": 5.11}, "d_band_centre_of_the_bonded_atoms_when_clean_eV": 1.13, "largest_move_of_a_slab_atom_Å": 0.19, "wavenumbers_cm-1": "22i 23 45 71 112 118 159 179 228 349 809 846", "structure_Å": "F1 0.00 0.00 2.40; Si2 -0.75 1.07 1.46; F3 -1.76 1.77 2.50; I4 1.24 3.52 2.58; Ti(s) -0.78 1.37 -0.97; Si(s) -2.47 -0.35 -0.02; Si(s) 0.50 3.39 0.09"}}, "run_times": ["a search for a fragment's poses with the learned potential PET-MAD (76 atoms): 409 s on 16 vCPUs (AMD EPYC).", "a search for a step's saddles with the learned potential PET-MAD (76 atoms): 459 s on 16 vCPUs (AMD EPYC).", "rev-vdW-DF2 search for a saddle and its ends in our DFT code, with the learned potential PET-MAD choosing the steps, 2 runs (76 atoms): 288 to 865 s each on 16 vCPUs (AMD EPYC, Intel Xeon).", "rev-vdW-DF2 relaxation of a slab in our DFT code (72 atoms): 25 s on 16 vCPUs (AMD EPYC).", "rev-vdW-DF2 single point on a slab in our DFT code, with a search for lower electronic states, 3 runs (72 to 76 atoms): 15 to 218 s each on 16 vCPUs (AMD EPYC).", "r²SCAN+rVV10 single point on a slab in our DFT code, with a search for lower electronic states, 2 runs (72 to 76 atoms): 68 to 102 s each on 16 vCPUs (AMD EPYC).", "optB88-vdW single point on a slab in our DFT code, with a search for lower electronic states, 2 runs (72 to 76 atoms): 23 to 53 s each on 16 vCPUs (AMD EPYC).", "RPBE single point on a slab in our DFT code, with a search for lower electronic states, 2 runs (72 to 76 atoms): 31 to 132 s each on 16 vCPUs (AMD EPYC, Intel Xeon).", "searches for saddles and their ends with a learned potential, and not DFT (76 atoms): 15 s on one shared H100.", "rev-vdW-DF2 force constants of an adsorbate by finite differences in our DFT code (76 atoms): 286 s on 16 vCPUs (AMD EPYC)."]}